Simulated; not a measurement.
{"material": "Si₀.₁₂₅Ge₀.₈₇₅/Si₀.₈₇₅Sn₀.₁₂₅ on Si₀.₇₅Ge₀.₂₅(001)", "family": "junctions of silicon, germanium and tin", "design": {"substrate": "Si0.75Ge0.25", "face": "001", "first": "Si0.125Ge0.875", "second": "Si0.875Sn0.125"}, "junction": "Si₀.₁₂₅Ge₀.₈₇₅/Si₀.₈₇₅Sn₀.₁₂₅ on Si₀.₇₅Ge₀.₂₅(001)", "substrate": "Si0.75Ge0.25", "face": "001", "method": "VASP. Each layer is strained to the substrate's lattice and relaxed in r²SCAN+rVV10. Its band edges are HSE06's, plus the shift that spin–orbit coupling gives the valence edge in r²SCAN. A superlattice of the two, relaxed in r²SCAN, lines them up. An alloy's conduction edge is the centre of its lowest unfolded valley. Its valence edge comes from the centre of its cell's three top levels, split again by the standard three-band formula, with its parents' calculated splitting under this strain and the cell's own strength of spin–orbit coupling.", "check_against_measurements": {"summary": "Against 19 measured junctions on (001), the barrier for holes missed by 0.10 eV on average, which passed narrowly. Most were measured by only one laboratory each, 17 have pure silicon as one side, and only three differ in tin, by up to 10%. The four barriers for electrons all join silicon to alloys with at most 35% germanium, so those in germanium-rich or tin alloys are unchecked, as are junctions of germanium with its tin alloys, the (110) face and the gaps.", "properties": {"barrier for holes": {"bar": "met", "least_change_taken_as_resolved": "0.2 eV"}, "barrier for electrons": {"bar": "missed, with only four measured junctions against the six needed, though those were 0.05 eV off on average", "least_change_taken_as_resolved": "0.2 eV"}}}, "limits": "The atoms are at rest and the interfaces abrupt. Each layer is taken as coherent and uniform, whether or not it could be grown so. This method's gaps are mostly too small, by up to about 0.3 eV in cubic III–V compounds, 0.5 in cubic II–VI ones and 0.9 in ZnO, so it can close a narrow gap that is really open. Against the centre of the top levels in cells of 256 atoms, in r²SCAN without spin–orbit coupling, an alloy's valence edge was mostly within 0.04 eV, but up to 0.12 too low in alloys of very unlike anions, whose highest, partly localised level lay up to 0.18 above it. The small cell also mixes the valleys, so the conduction edge can lie 0.3 eV above the cell's lowest level, and is then uncertain by about 0.1.", "definition": "A barrier is the step in energy that a carrier meets in passing from the first layer into the second, as the mean of the superlattice's two interfaces. For electrons it is the second layer's conduction edge less the first's, and for holes the first layer's valence edge less the second's.", "barriers_eV": {"HSE06": {"electrons": -0.361, "holes": 0.406}, "HSE06 with spin–orbit coupling": {"electrons": -0.361, "holes": 0.428}}, "alignment_as_calculated": "of type II, with electrons in the second layer and holes in the first, whose edges lie 0.29 eV apart", "first_layer": {"material": "Si0.125Ge0.875", "cell": "one special quasirandom structure of 32 atoms", "unstrained_a_by_Vegards_law_A": 5.623, "mean_strain_in_plane_percent": -2.44, "strain_along_growth_axis_percent": 1.7, "mean_tensile_stress_in_plane_GPa": -3.8, "mean_bond_lengths_A": {"Ge–Ge": 2.419, "Si–Ge": 2.382, "Si–Si": 2.347}, "band_gap_eV": {"HSE06": 0.742, "HSE06 with spin–orbit coupling": 0.654}, "HSE06_valleys_above_conduction_edge_eV": {"Δ": [0.0, 0.0, 0.38], "L": [0.17, 0.15, 0.17, 0.17], "X": [0.18, 0.17, 0.5], "Γ": [0.74]}, "splitting_of_top_two_valence_bands_from_its_parents_under_this_strain_eV": 0.129, "small_cells_own_highest_level_above_the_valence_edge_eV": -0.002, "structure_before_relaxing": {"cell_A": [[7.758, 0.0, 0.0], [0.0, 7.758, 0.0], [0.0, 0.0, 11.51]], "symbols": ["Si", "Si", "Ge", "Ge", "Ge", "Ge", "Ge", "Ge", "Ge", "Ge", "Ge", "Ge", "Ge", "Ge", "Ge", "Ge", "Ge", "Ge", "Ge", "Si", "Ge", "Ge", "Ge", "Si", "Ge", "Ge", "Ge", "Ge", "Ge", "Ge", "Ge", "Ge"], "positions_A": [[0.0, 0.0, 0.719], [1.94, 0.0, 2.158], [1.94, 1.94, 3.597], [0.0, 1.94, 5.036], [0.0, 0.0, 6.474], [1.94, 0.0, 7.913], [1.94, 1.94, 9.352], [0.0, 1.94, 10.79], [0.0, 3.879, 0.719], [1.94, 3.879, 2.158], [1.94, 5.819, 3.597], [0.0, 5.819, 5.036], [0.0, 3.879, 6.474], [1.94, 3.879, 7.913], [1.94, 5.819, 9.352], [0.0, 5.819, 10.79], [3.879, 0.0, 0.719], [5.819, 0.0, 2.158], [5.819, 1.94, 3.597], [3.879, 1.94, 5.036], [3.879, 0.0, 6.474], [5.819, 0.0, 7.913], [5.819, 1.94, 9.352], [3.879, 1.94, 10.79], [3.879, 3.879, 0.719], [5.819, 3.879, 2.158], [5.819, 5.819, 3.597], [3.879, 5.819, 5.036], [3.879, 3.879, 6.474], [5.819, 3.879, 7.913], [5.819, 5.819, 9.352], [3.879, 5.819, 10.79]]}, "structure_after_relaxing": {"cell_A": [[7.758, 0.0, 0.0], [0.0, 7.758, 0.0], [0.0, 0.0, 11.437]], "symbols": ["Si", "Si", "Ge", "Ge", "Ge", "Ge", "Ge", "Ge", "Ge", "Ge", "Ge", "Ge", "Ge", "Ge", "Ge", "Ge", "Ge", "Ge", "Ge", "Si", "Ge", "Ge", "Ge", "Si", "Ge", "Ge", "Ge", "Ge", "Ge", "Ge", "Ge", "Ge"], "positions_A": [[0.025, 0.006, 0.743], [1.923, 0.009, 2.123], [1.962, 1.909, 3.568], [0.004, 1.936, 4.997], [0.0, 0.005, 6.439], [1.948, 0.008, 7.864], [1.962, 1.936, 9.322], [0.004, 1.909, 10.751], [0.0, 3.876, 0.721], [1.948, 3.871, 2.145], [1.94, 5.85, 3.538], [0.005, 5.822, 4.997], [0.004, 3.875, 6.434], [1.944, 3.871, 7.869], [1.94, 5.822, 9.293], [0.005, 5.85, 10.751], [3.853, 0.026, 0.715], [5.837, 0.008, 2.123], [5.795, 1.934, 3.59], [3.874, 1.931, 4.991], [3.879, 0.027, 6.412], [5.811, 0.009, 7.863], [5.797, 1.932, 9.327], [3.876, 1.934, 10.728], [3.879, 3.852, 0.692], [5.811, 3.871, 2.145], [5.817, 5.824, 3.563], [3.874, 5.827, 4.993], [3.875, 3.852, 6.405], [5.815, 3.871, 7.868], [5.82, 5.826, 9.298], [3.876, 5.823, 10.728]]}}, "second_layer": {"material": "Si0.875Sn0.125", "cell": "one special quasirandom structure of 32 atoms", "unstrained_a_by_Vegards_law_A": 5.569, "mean_strain_in_plane_percent": -1.49, "strain_along_growth_axis_percent": 1.04, "mean_tensile_stress_in_plane_GPa": -2.4, "mean_bond_lengths_A": {"Si–Si": 2.358, "Si–Sn": 2.522, "Sn–Sn": 2.681}, "band_gap_eV": {"HSE06": 0.787, "HSE06 with spin–orbit coupling": 0.721}, "HSE06_valleys_above_conduction_edge_eV": {"Δ": [0.0, 0.0, 0.15], "X": [0.04, 0.08, 0.18], "L": [0.91, 0.89, 0.9, 0.89], "Γ": [1.84]}, "splitting_of_top_two_valence_bands_from_its_parents_under_this_strain_eV": 0.086, "small_cells_own_highest_level_above_the_valence_edge_eV": 0.069, "structure_before_relaxing": {"cell_A": [[7.758, 0.0, 0.0], [0.0, 7.758, 0.0], [0.0, 0.0, 11.296]], "symbols": ["Si", "Si", "Si", "Si", "Si", "Si", "Si", "Si", "Si", "Si", "Si", "Si", "Si", "Si", "Si", "Si", "Si", "Si", "Si", "Sn", "Si", "Sn", "Si", "Sn", "Si", "Si", "Si", "Si", "Si", "Si", "Sn", "Si"], "positions_A": [[0.0, 0.0, 0.706], [1.94, 0.0, 2.118], [1.94, 1.94, 3.53], [0.0, 1.94, 4.942], [0.0, 0.0, 6.354], [1.94, 0.0, 7.766], [1.94, 1.94, 9.178], [0.0, 1.94, 10.59], [0.0, 3.879, 0.706], [1.94, 3.879, 2.118], [1.94, 5.819, 3.53], [0.0, 5.819, 4.942], [0.0, 3.879, 6.354], [1.94, 3.879, 7.766], [1.94, 5.819, 9.178], [0.0, 5.819, 10.59], [3.879, 0.0, 0.706], [5.819, 0.0, 2.118], [5.819, 1.94, 3.53], [3.879, 1.94, 4.942], [3.879, 0.0, 6.354], [5.819, 0.0, 7.766], [5.819, 1.94, 9.178], [3.879, 1.94, 10.59], [3.879, 3.879, 0.706], [5.819, 3.879, 2.118], [5.819, 5.819, 3.53], [3.879, 5.819, 4.942], [3.879, 3.879, 6.354], [5.819, 3.879, 7.766], [5.819, 5.819, 9.178], [3.879, 5.819, 10.59]]}, "structure_after_relaxing": {"cell_A": [[7.758, 0.0, 0.0], [0.0, 7.758, 0.0], [0.0, 0.0, 11.253]], "symbols": ["Si", "Si", "Si", "Si", "Si", "Si", "Si", "Si", "Si", "Si", "Si", "Si", "Si", "Si", "Si", "Si", "Si", "Si", "Si", "Sn", "Si", "Sn", "Si", "Sn", "Si", "Si", "Si", "Si", "Si", "Si", "Sn", "Si"], "positions_A": [[0.022, 0.006, 0.704], [1.902, -0.017, 2.14], [1.825, 1.954, 3.397], [0.038, 1.957, 4.865], [0.133, -0.009, 6.168], [1.886, -0.043, 7.732], [1.83, 1.936, 9.035], [0.032, 1.965, 10.56], [0.041, 3.886, 0.724], [1.903, 3.892, 2.136], [1.92, 5.793, 3.515], [0.022, 5.797, 4.887], [0.028, 3.887, 6.273], [1.905, 3.914, 7.741], [1.909, 5.815, 9.179], [0.132, 5.813, 10.679], [3.859, -0.082, 0.836], [5.859, -0.039, 2.112], [5.935, 1.937, 3.42], [3.848, 1.952, 4.875], [3.73, -0.116, 6.305], [5.852, 0.064, 7.631], [5.946, 2.065, 9.127], [3.866, 1.958, 10.562], [3.845, 3.967, 0.857], [5.86, 3.914, 2.113], [5.84, 5.816, 3.544], [3.857, 5.785, 4.901], [3.865, 3.969, 6.409], [5.865, 3.833, 7.639], [5.818, 5.72, 9.295], [3.728, 5.809, 10.697]]}}, "superlattice_before_relaxing": {"cell_A": [[7.758, 0.0, 0.0], [0.0, 7.758, 0.0], [0.0, 0.0, 34.036]], "symbols": ["Si", "Si", "Ge", "Ge", "Ge", "Ge", "Ge", "Ge", "Ge", "Ge", "Ge", "Ge", "Ge", "Ge", "Ge", "Ge", "Ge", "Ge", "Ge", "Si", "Ge", "Ge", "Ge", "Si", "Ge", "Ge", "Ge", "Ge", "Ge", "Ge", "Ge", "Ge", "Si", "Si", "Ge", "Ge", "Ge", "Ge", "Ge", "Ge", "Ge", "Ge", "Ge", "Si", "Ge", "Ge", "Ge", "Ge", "Si", "Si", "Si", "Si", "Si", "Si", "Si", "Si", "Si", "Si", "Si", "Si", "Si", "Si", "Si", "Si", "Si", "Si", "Si", "Sn", "Si", "Sn", "Si", "Sn", "Si", "Si", "Si", "Si", "Si", "Si", "Sn", "Si", "Si", "Si", "Si", "Si", "Si", "Si", "Si", "Si", "Si", "Si", "Si", "Sn", "Si", "Si", "Si", "Si"], "positions_A": [[0.025, 0.006, 0.743], [1.923, 0.009, 2.123], [1.962, 1.909, 3.568], [0.004, 1.936, 4.997], [0.0, 0.005, 6.439], [1.948, 0.008, 7.864], [1.962, 1.936, 9.322], [0.004, 1.909, 10.751], [0.0, 3.876, 0.721], [1.948, 3.871, 2.145], [1.94, 5.85, 3.538], [0.005, 5.822, 4.997], [0.004, 3.875, 6.434], [1.944, 3.871, 7.869], [1.94, 5.822, 9.293], [0.005, 5.85, 10.751], [3.853, 0.026, 0.715], [5.837, 0.008, 2.123], [5.795, 1.934, 3.59], [3.874, 1.931, 4.991], [3.879, 0.027, 6.412], [5.811, 0.009, 7.863], [5.797, 1.932, 9.327], [3.876, 1.934, 10.728], [3.879, 3.852, 0.692], [5.811, 3.871, 2.145], [5.817, 5.824, 3.563], [3.874, 5.827, 4.993], [3.875, 3.852, 6.405], [5.815, 3.871, 7.868], [5.82, 5.826, 9.298], [3.876, 5.823, 10.728], [0.025, 0.006, 12.18], [1.923, 0.009, 13.56], [1.962, 1.909, 15.005], [0.004, 1.936, 16.434], [0.0, 3.876, 12.158], [1.948, 3.871, 13.583], [1.94, 5.85, 14.976], [0.005, 5.822, 16.434], [3.853, 0.026, 12.152], [5.837, 0.008, 13.56], [5.795, 1.934, 15.027], [3.874, 1.931, 16.428], [3.879, 3.852, 12.129], [5.811, 3.871, 13.582], [5.817, 5.824, 15.0], [3.874, 5.827, 16.43], [0.022, 0.006, 17.859], [1.902, 7.741, 19.296], [1.825, 1.954, 20.553], [0.038, 1.957, 22.021], [0.133, 7.75, 23.323], [1.886, 7.715, 24.888], [1.83, 1.936, 26.191], [0.032, 1.965, 27.716], [0.041, 3.886, 17.88], [1.903, 3.892, 19.292], [1.92, 5.793, 20.671], [0.022, 5.797, 22.043], [0.028, 3.887, 23.429], [1.905, 3.914, 24.897], [1.909, 5.815, 26.335], [0.132, 5.813, 27.835], [3.859, 7.677, 17.992], [5.859, 7.72, 19.268], [5.935, 1.937, 20.575], [3.848, 1.952, 22.03], [3.73, 7.642, 23.461], [5.852, 0.064, 24.787], [5.946, 2.065, 26.283], [3.866, 1.958, 27.717], [3.845, 3.967, 18.013], [5.86, 3.914, 19.269], [5.84, 5.816, 20.7], [3.857, 5.785, 22.057], [3.865, 3.969, 23.564], [5.865, 3.833, 24.795], [5.818, 5.72, 26.451], [3.728, 5.809, 27.852], [0.022, 0.006, 29.113], [1.902, 7.741, 30.549], [1.825, 1.954, 31.806], [0.038, 1.957, 33.274], [0.041, 3.886, 29.134], [1.903, 3.892, 30.545], [1.92, 5.793, 31.925], [0.022, 5.797, 33.296], [3.859, 7.677, 29.245], [5.859, 7.72, 30.521], [5.935, 1.937, 31.829], [3.848, 1.952, 33.284], [3.845, 3.967, 29.266], [5.86, 3.914, 30.522], [5.84, 5.816, 31.954], [3.857, 5.785, 33.311]]}, "superlattice_after_relaxing": {"cell_A": [[7.758, 0.0, 0.0], [0.0, 7.758, 0.0], [0.0, 0.0, 34.036]], "symbols": ["Si", "Si", "Ge", "Ge", "Ge", "Ge", "Ge", "Ge", "Ge", "Ge", "Ge", "Ge", "Ge", "Ge", "Ge", "Ge", "Ge", "Ge", "Ge", "Si", "Ge", "Ge", "Ge", "Si", "Ge", "Ge", "Ge", "Ge", "Ge", "Ge", "Ge", "Ge", "Si", "Si", "Ge", "Ge", "Ge", "Ge", "Ge", "Ge", "Ge", "Ge", "Ge", "Si", "Ge", "Ge", "Ge", "Ge", "Si", "Si", "Si", "Si", "Si", "Si", "Si", "Si", "Si", "Si", "Si", "Si", "Si", "Si", "Si", "Si", "Si", "Si", "Si", "Sn", "Si", "Sn", "Si", "Sn", "Si", "Si", "Si", "Si", "Si", "Si", "Sn", "Si", "Si", "Si", "Si", "Si", "Si", "Si", "Si", "Si", "Si", "Si", "Si", "Sn", "Si", "Si", "Si", "Si"], "positions_A": [[0.012, 0.014, 0.672], [1.896, -0.012, 2.101], [1.966, 1.911, 3.528], [0.003, 1.938, 4.975], [0.001, 0.025, 6.462], [1.952, 0.014, 7.885], [1.967, 1.936, 9.355], [0.006, 1.909, 10.791], [-0.009, 3.869, 0.632], [1.92, 3.896, 2.116], [1.894, 5.852, 3.55], [0.007, 5.823, 5.059], [0.005, 3.856, 6.458], [1.948, 3.864, 7.891], [1.94, 5.821, 9.319], [0.006, 5.848, 10.792], [3.861, -0.118, 0.76], [5.862, -0.017, 2.123], [5.786, 1.94, 3.559], [3.87, 1.934, 4.977], [3.876, 0.027, 6.408], [5.804, 0.014, 7.883], [5.792, 1.931, 9.362], [3.874, 1.933, 10.766], [3.886, 4.007, 0.718], [5.837, 3.903, 2.132], [5.858, 5.823, 3.593], [3.868, 5.826, 4.973], [3.872, 3.853, 6.404], [5.808, 3.865, 7.889], [5.819, 5.825, 9.326], [3.875, 5.82, 10.769], [0.029, 0.005, 12.227], [1.926, 0.011, 13.618], [1.96, 1.899, 15.089], [-0.0, 1.923, 16.541], [0.002, 3.872, 12.214], [1.953, 3.862, 13.648], [1.956, 5.851, 15.033], [-0.007, 5.824, 16.453], [3.849, 0.031, 12.194], [5.834, 0.013, 13.602], [5.801, 1.921, 15.1], [3.882, 1.917, 16.52], [3.877, 3.842, 12.177], [5.806, 3.859, 13.641], [5.801, 5.828, 15.036], [3.886, 5.832, 16.517], [-0.004, -0.048, 17.902], [1.929, 7.722, 19.247], [1.823, 1.965, 20.474], [0.061, 1.96, 21.99], [0.144, 7.737, 23.278], [1.886, 7.711, 24.863], [1.829, 1.938, 26.163], [0.037, 1.974, 27.692], [-0.01, 3.915, 17.866], [1.931, 3.903, 19.181], [1.962, 5.775, 20.617], [0.031, 5.788, 21.971], [0.038, 3.893, 23.391], [1.904, 3.916, 24.871], [1.912, 5.812, 26.312], [0.141, 5.809, 27.814], [3.889, 7.778, 17.922], [5.838, 7.734, 19.277], [5.942, 1.937, 20.584], [3.828, 1.957, 21.993], [3.727, 7.648, 23.434], [5.859, 0.064, 24.755], [5.95, 2.07, 26.26], [3.862, 1.97, 27.699], [3.895, 3.85, 17.875], [5.835, 3.889, 19.255], [5.805, 5.806, 20.669], [3.855, 5.777, 22.051], [3.863, 3.96, 23.547], [5.872, 3.834, 24.765], [5.817, 5.717, 26.434], [3.72, 5.801, 27.841], [0.027, 0.012, 29.077], [1.893, 7.758, 30.528], [1.818, 1.926, 31.857], [-0.021, 1.905, 33.279], [0.055, 3.888, 29.128], [1.888, 3.892, 30.597], [1.9, 5.843, 31.939], [-0.004, 5.859, 33.329], [3.851, 7.68, 29.218], [5.862, 7.722, 30.469], [5.938, 1.931, 31.773], [3.899, 1.931, 33.272], [3.826, 3.969, 29.28], [5.868, 3.925, 30.5], [5.857, 5.839, 31.919], [3.88, 5.84, 33.254]]}, "run_times": ["r²SCAN+rVV10 relaxation of a strained layer in VASP, 2 runs (32 atoms): 1,352 to 1,434 s each on 16 vCPUs (AMD EPYC).", "r²SCAN and HSE06 levels of a strained layer in VASP, 2 runs (32 atoms): 588 to 2,584 s each on 16 vCPUs (AMD EPYC).", "r²SCAN levels of a strained layer, without and with spin–orbit coupling, in VASP, 2 runs (32 atoms): 381 to 1,001 s each on 16 vCPUs (AMD EPYC).", "r²SCAN relaxation of the superlattice in VASP (96 atoms): 3,381 s on 60 vCPUs (AMD EPYC)."]}